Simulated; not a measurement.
{"formula": "CsI", "space_group": "Pm-3m", "property": "relaxed structure and ground state", "method": {"name": "BLYP", "program": "dft", "in_general": "The crystal is relaxed with density functional theory in a plane-wave PAW code, using BLYP, a GGA functional, with spin. DFT starts from a learned potential's guess (PET-MAD or PET-OMat) where that lies near the starting structure, and from the starting structure too where the guess goes far. A few collinear magnetic orders are tried wherever a moment survives, and the relaxation keeps the starting symmetry unless such an order lowers it. All this is at 0 K, for perfectly ordered crystals, without zero-point energy, spin–orbit coupling, a Hubbard U or long-range dispersion forces.", "caveats": ["Spin–orbit coupling, which is left out, may narrow this gap. In our tests on 207 iodides, pooled over methods from PBE and r²SCAN to hybrids and G₀W₀, it took 0.2 eV off the gap in the median, and up to 0.5."]}, "values": {"volume_Å3_per_atom": 56.07, "density_g_per_cm3": 3.85, "formation_energy_eV_per_atom": -1.582, "band_gap_eV": 3.46, "least_direct_gap_eV": 3.55, "magnetic_order": "none"}, "structure": {"cell": {"a": 4.822}, "sites": [["Cs", "1a", 0, 0, 0], ["I", "1b", 0.5, 0.5, 0.5]], "relaxed_in": "BLYP", "starting_structure": "a measured one from the Crystallography Open Database", "before_relaxation": {"space_group": "Pm-3m", "cell": {"a": 4.567}, "sites": [["Cs", "1a", 0, 0, 0], ["I", "1b", 0.5, 0.5, 0.5]]}}, "measured": ["Measured at an unlisted temperature: a = 4.567 Å (Wyckoff, Crystal Structures, volume 1, 1963; COD 9008790). The relaxed volume is 17.7% larger."], "notes_on_the_results": {"notes": ["Relaxed CsI: space group Pm-3m, 2 atoms in the primitive cell, 56.07 Å³ per atom, 3.85 g/cm³", "Neighbours: Cs has 8 I at 4.18 Å [CsI₈ cube]. I has 8 Cs at 4.18 Å.", "Formation energy: −1.582 eV per atom, from bcc Cs (space group Im-3m) and solid I₂ (space group Cmce).", "Magnetism: no moments survive from a start with parallel spins.", "Band gap (BLYP): 3.46 eV, indirect, from M to Γ. The least direct gap is 3.55 eV, at Γ. Spin–orbit coupling, which is left out, may narrow this gap. In our tests on 207 iodides, pooled over methods from PBE and r²SCAN to hybrids and G₀W₀, it took 0.2 eV off the gap in the median, and up to 0.5."]}, "run_times": {"this_calculation": ["BLYP single point (2 atoms, 5×5×5 k-mesh, spin-polarised): 1 s on 4 vCPUs (Intel Xeon).", "BLYP relaxation, 2 runs (2 atoms): 4 s (5×5×5 k-mesh, 6 steps) and 7 s (500 k-points, 2 steps) on 4 vCPUs (Intel Xeon).", "BLYP single point with band energies, 2 runs (2 atoms, 5×5×5 k-mesh): 1 s (bands at 36 k-points) and 1 s (bands at 6 k-points) on 4 vCPUs (Intel Xeon).", "Together these used 56 vCPU-seconds."]}}